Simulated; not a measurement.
{"formula": "Ca3VI8", "space_group": "R-3m", "property": "magnetic ground state among collinear orders", "method": {"name": "r²SCAN+U+rVV10 (U = 1 eV on V)", "program": "dft", "known_error": "On oxides and halides with a U in our tests, it told rightly whether a magnet has a net moment or is an antiferromagnet in 158 of 184, missed measured ordered moments by 0.3 μB on average, and gave an order to 10 of 11 that really have none. Its competing phases and elements may have used any of our builds. Put on one zero, their energies agreed within 0.13 meV per atom in nine of ten, but about one magnetic run in fifty ended in another state."}, "notes": ["The moments are spins alone, and a site's is that within a sphere whose radius is about 0.4 of its atom's shortest bond.", "The values with spin–orbit coupling rest on a further run, with no atom moved and the spins started along c. All the others leave it out.", "In our tests on five chlorides and bromides, the gap in r²SCAN with a U was up to 1.5 eV too narrow."], "caution": "Some of these results are doubtful; see the notes after them.", "values": {"magnetic_order": "antiferromagnetic", "kind_of_order_is_decided_in_this_method": true, "net_moment_μB_per_formula_unit": 0.0, "site_moments_μB": {"V": [2.73, -2.73]}, "with_spin_orbit": {"sizes_of_spin_moments_μB": {"V": 2.73}}, "without_it_on_the_same_k_points": {"sizes_of_spin_moments_μB": {"V": 2.73}}, "list_of_orders": [{"order": "the ground state's order (spins opposed in 2/3 of the V–V pairs at 8.62 Å)", "energy_meV_per_magnetic_atom": -0.7}, {"order": "spins opposed in 1/3 of the V–V pairs at 8.62 Å", "energy_meV_per_magnetic_atom": -0.6}, {"order": "spins opposed in all of the V–V pairs at 8.62 Å", "energy_meV_per_magnetic_atom": -0.3}, {"order": "parallel spins", "energy_meV_per_magnetic_atom": 0}]}, "structure": {"cell": {"a": 8.746, "c": 20.948}, "sites": [["Ca", "9d", 0.5, 0, 0.5], ["V", "3b", 0, 0, 0.5], ["I", "6c", 0, 0, 0.2523], ["I", "18h", 0.156, 0.844, 0.5818]], "relaxed_in": "r²SCAN+U+rVV10 (U = 1 eV on V)", "starting_structure": "a calculated one from the Alexandria database"}, "ground_state": {"method": "r²SCAN+U+rVV10", "program": "dft", "energy_above_hull_meV_per_atom": 18}, "notes_on_the_results": {"notes": ["By their coarse meshes of k-points, the list's energies can be several meV off.", "The crystal's relaxation began in space group C2/m with 12 atoms in the primitive cell, and ended within 0.03 Å of the higher symmetry of space group R-3m.", "Spins are opposed in 2/3 of the V–V pairs at 8.62 Å and in 2/3 at 8.75 Å. The spins form alternating (1 −1 2) layers, 6.1 Å apart. With its spins parallel, the net moment is 3.00 μB per formula unit, which counts the spin outside the spheres too. The spins lie 8.6 Å or more apart and hardly couple, so they would be paramagnetic at all but the lowest temperatures.", "This is the lowest state found from nine collinear starts. The list's distances and energies, per V, are from rougher runs with fewer k-points, on the structure relaxed from parallel spins. With the two compared states relaxed and with the full k-points, this state lies 0.7 meV per V below parallel spins. The list leaves out the state without moments, which lies at +3018."]}}